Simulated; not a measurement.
{"formula": "Cs3W2NCl10", "space_group": "I4/mmm", "property": "band gap", "method": {"name": "HSE06, without phonons or spin–orbit coupling", "program": "dft", "known_error": "In our one test on a magnet of a 4d or 5d metal HSE06's gap was about 2 eV wider than the measured one, and in 44 magnetic insulators of 3d metals it missed by 0.7 eV on average."}, "notes": ["Whether the gap is direct is judged in the zone of the magnetic cell, which is twice as large as the crystal's primitive cell and folds its bands.", "Spin–orbit coupling, which is left out, may change this gap.", "An atomic sphere holds only a third to three quarters of a 4d or 5d ion's spin.", "The remaining notes are on the crystal's structure and ground state.", "The magnetic orders were compared without spin–orbit coupling, which is strong on W, and can change which is lowest.", "r²SCAN+U+rVV10 can choose the wrong magnetic order, or give one to a crystal that really has none."], "caution": "The crystal's structure or ground state is in some doubt; see the notes after the results.", "values": {"band_gap_eV": 1.16, "gap_type": "indirect, but nearly direct", "least_direct_gap_eV": 1.18, "band_gap_with_spin_orbit_eV": null, "sizes_of_the_largest_moments_within_atomic_spheres_μB": {"W": 0.45, "N": 0.3}}, "structure": {"cell": {"a": 7.297, "c": 18.044}, "sites": [["Cs", "2a", 0, 0, 0], ["Cs", "4d", 0, 0.5, 0.25], ["W", "4e", 0, 0, 0.3981], ["N", "2b", 0, 0, 0.5], ["Cl", "4e", 0, 0, 0.2574], ["Cl", "16m", 0.2296, 0.2296, 0.3891]], "relaxed_in": "r²SCAN+U+rVV10 (U = 3 eV on W)", "starting_structure": "a calculated one, made by putting other elements into a structure from the Materials Project or the Crystallography Open Database and relaxing it with the learned potential PET-OMat"}, "ground_state": {"method": "r²SCAN+U+rVV10", "program": "dft", "energy_above_hull_meV_per_atom": 52, "band_gap_eV": 1.43, "band_gap_with_spin_orbit_eV": 1.32, "magnetic_order": "antiferromagnetic", "kind_of_order_is_decided_in_this_method": false}, "notes_on_the_results": {"notes": ["HSE06 with spin–orbit coupling isn't set up here for magnets. The change that the coupling makes in r²SCAN+U+rVV10 would leave a gap of 1.05 eV, but what it does to this partly filled shell there needn't hold in HSE06.", "The remaining notes are on the crystal's structure and ground state.", "The magnetic order is undecided, since the lowest states are too close to rank with confidence.", "The gap in r²SCAN+U+rVV10 may be too narrow, but a U on Mo or W can also open a gap in a crystal that is really a metal."]}, "run_times": {"this_property": ["HSE06 single point with band energies (32 atoms, 8 k-points, bands at 3 k-points, spin-polarised): 31 s on 32 vCPUs (AMD EPYC).", "PBEsol+U single point (32 atoms, 4 k-points, spin-polarised): 15 s on 4 vCPUs (Intel Xeon).", "HSE06 single point (32 atoms, 8 k-points, spin-polarised): 17 s on 32 vCPUs (AMD EPYC).", "Together these used 27 vCPU-minutes."]}}